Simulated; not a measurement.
{"material": "amorphous SiO₂/largely crystalline HfO₂ with an oxide layer of 50% Nb and 50% Y", "family": "dipole layers between amorphous silica and largely crystalline hafnia", "design": {"dopant": "Nb", "codopant": "Y", "share": 50}, "added_cations_1e14_per_cm2": {"Nb": 3.63, "Y": 3.63}, "method": "Learned potentials made this structure. NEP89 quenched the two films, and PET-MAD relaxed them, and then, with every mass set to 25 u, melted the middle of the stack at 5000 K, held it at 3200 K for 4.5 ps, cooled it to 1400 K in 9 ps and then to 100 K, and relaxed it. r²SCAN at 500 eV (PAW, Γ point, dipole correction) then relaxed it for up to 12 steps, towards 0.12 eV/Å. Atoms tagged 0 stayed where the potentials put them, and those tagged 2 moved as one body. The undoped stacks' and crystalline oxides' values were calculated beforehand in the DFT code, with the same PAW files. A threshold shift is the vacuum step of a blank, which is the same stack with a layer of HfO₂, less this stack's.", "check_against_measurements": "This method missed its check: for six elements, differences between mean shifts were 0.32 V off, where 0.25 was allowed and predicting no change gives 0.44. That supports a large change's direction, and not its size. The other quantities are unchecked. No measured shift was compared for Nb. Measured with Y alone, in other stacks: −0.14 V for 0.1 nm of its oxide, and −0.22 V for 0.7 nm (Zheng et al., IEEE Transactions on Electron Devices, 2022).", "limits": "There is no silicon channel, gate metal or fixed charge, and the layer was put at the interface by hand. The potentials have no explicit long-range electrostatics. PET-MAD's energies favour large dipoles more than r²SCAN's do, so it probably exaggerates differences between layers. The slab's free faces can set its gap. The melt's height is fixed by an assumed volume for each oxide, which the added thickness mostly repeats.", "note": "This is one small glass. Its step scatters from glass to glass by 0.6 to 1.2 V, depending on the layer, so only the mean of many is a prediction. A state's shares are as the DFT code divides it among the atoms, and another division would give other shares.", "zero_of_the_shifts": "The blank only adds HfO₂ to HfO₂, which should shift nothing, yet its vacuum step lies 0.26 ± 0.05 V from that of the stack with no layer, for an unknown cause. So the zero of these shifts is unsure by about that much, and those from the blank were mostly more negative than the measured ones. This layer's mean shift is negative from the blank and positive from the stack with no layer, so the calculation doesn't show which way it moves a threshold.", "threshold_shift_of_all_cells_V": {"mean": -0.158, "standard_error": 0.061, "cells": 126, "mean_from_the_stack_with_no_layer": 0.104}, "r2SCAN": {"vacuum_step_hafnia_less_silica_eV": -1.915, "slab_gap_eV": 2.811, "highest_filled_state_shares": {"O": 0.94, "Si": 0.03, "Hf": 0.0, "Y": 0.03, "Nb": 0.0}, "lowest_empty_state_shares": {"O": 0.3, "Si": 0.0, "Hf": 0.06, "Y": 0.0, "Nb": 0.64}, "threshold_shift_V": 0.213, "largest_force_left_eV_per_angstrom": 0.469, "dopants": {"Nb": {"effective_coordination_number": 5.13, "oxygen_bond_angstrom": 1.953, "share_of_its_oxygens_on_Si": 0.14, "share_of_its_oxygens_on_Hf": 0.71}, "Y": {"effective_coordination_number": 4.71, "oxygen_bond_angstrom": 2.218, "share_of_its_oxygens_on_Si": 0.58, "share_of_its_oxygens_on_Hf": 0.32}}, "Si_O_Si_bridges": 42, "oxygens_on_one_Si": 12, "O_O_bonds": 0}, "structure_from_the_learned_potentials": {"cell_angstrom": [10.5, 10.5, 29.0], "elements": "O O O O O Si Si Si Si O Si Si O O O O O O O O Si Si O O Si Si O O O O Si O O Si Si O O Si O O Si Si Si Si O Si O O O O O O Si Si O O O Si O O O O O Si O O O O O Si O O Hf O Hf Hf Hf Hf O O O O O O O O O O O Hf O O O O O O O O O O O O O O Hf Hf Hf O O O O O Hf Hf Hf O O O O O Hf Hf Hf Hf Hf Hf O Hf O Hf Hf O O O O O Hf Hf O O Hf O O O O Y Y Y O O O O Nb O O O O O O O Nb Nb Nb Y O O O O", "tags": "011010011110010011100101011000111100001111111011100001110000000000111001221111211121211221222121121212211212212121211212122122221122111121222112111111111111111111111111", "positions_angstrom": [[1.5, 6.109, 8.395], [0.229, 1.877, 11.283], [9.08, 9.261, 11.826], [9.453, 1.032, 5.068], [8.757, 10.478, 14.263], [4.208, 8.184, 6.073], [9.647, 2.476, 5.863], [8.198, 10.308, 12.751], [10.498, 8.628, 11.395], [4.167, 9.297, 10.612], [8.234, 4.502, 9.254], [3.072, 6.487, 8.261], [7.533, 4.379, 7.764], [5.793, 7.313, 14.5], [8.498, 3.562, 5.449], [2.8, 2.696, 7.387], [2.07, 1.299, 9.588], [8.41, 7.127, 14.079], [5.606, 6.978, 11.134], [9.347, 2.106, 7.426], [7.524, 4.675, 6.178], [6.989, 6.314, 14.159], [7.769, 8.031, 7.506], [10.0, 5.047, 13.511], [6.704, 9.218, 7.536], [0.028, 6.686, 8.746], [6.671, 9.831, 12.828], [3.265, 4.152, 5.303], [8.193, 6.123, 5.793], [9.105, 8.671, 5.266], [1.582, 0.949, 11.11], [8.676, 3.124, 10.012], [9.197, 0.603, 9.568], [9.927, 6.646, 13.861], [9.963, 10.041, 5.579], [0.976, 9.902, 5.06], [5.645, 8.907, 6.351], [2.952, 1.328, 8.252], [5.65, 0.959, 10.752], [2.779, 1.4, 12.059], [6.074, 5.424, 11.381], [4.166, 7.688, 10.939], [9.205, 1.764, 10.72], [7.211, 3.511, 15.31], [9.545, 5.456, 9.128], [2.338, 2.895, 5.83], [8.297, 1.278, 11.971], [3.435, 6.809, 9.805], [7.13, 5.178, 10.181], [3.351, 7.867, 7.426], [0.69, 3.065, 5.698], [9.98, 10.101, 7.201], [4.397, 5.188, 5.941], [5.103, 10.361, 9.748], [6.013, 9.244, 8.99], [0.384, 6.889, 15.136], [5.934, 4.643, 5.738], [2.359, 10.478, 5.675], [3.961, 5.355, 7.509], [3.424, 9.337, 5.253], [2.252, 0.192, 7.307], [2.692, 1.472, 5.08], [4.458, 0.77, 8.515], [8.807, 7.499, 6.4], [10.143, 7.243, 7.263], [4.354, 6.725, 5.326], [0.018, 7.781, 9.981], [6.889, 5.467, 12.792], [3.535, 7.68, 12.442], [9.003, 0.622, 7.983], [7.481, 0.161, 7.553], [1.103, 9.845, 11.325], [3.994, 5.021, 23.511], [5.144, 3.27, 23.936], [8.299, 8.592, 19.81], [5.724, 10.144, 18.408], [0.313, 6.868, 18.622], [0.475, 10.275, 18.6], [10.393, 3.28, 23.94], [9.489, 10.312, 20.061], [4.439, 5.299, 18.268], [9.754, 1.589, 18.144], [2.701, 3.278, 23.887], [1.594, 6.745, 20.23], [5.464, 5.021, 22.122], [6.694, 2.803, 16.73], [4.207, 6.809, 20.204], [5.463, 8.523, 22.12], [10.39, 10.279, 23.935], [5.565, 3.535, 18.37], [7.948, 10.277, 23.886], [7.99, 8.527, 21.928], [5.464, 1.524, 22.117], [9.701, 8.553, 18.273], [2.699, 10.275, 23.883], [3.218, 6.349, 15.989], [1.592, 3.47, 20.239], [2.743, 1.53, 21.928], [4.124, 3.359, 19.89], [2.741, 8.528, 21.923], [4.148, 3.452, 16.468], [5.141, 10.274, 23.933], [5.138, 6.772, 23.935], [6.849, 3.162, 19.978], [0.228, 3.532, 14.579], [1.329, 10.28, 22.41], [3.192, 1.519, 19.81], [7.992, 5.026, 21.93], [10.389, 6.776, 23.936], [0.288, 7.503, 12.645], [7.947, 6.78, 23.886], [9.37, 6.812, 20.077], [6.582, 3.274, 22.41], [8.289, 1.448, 19.74], [1.332, 3.28, 22.412], [1.69, 8.531, 18.321], [4.496, 8.345, 18.254], [7.993, 1.529, 21.929], [4.195, 10.248, 19.879], [7.951, 3.277, 23.887], [3.003, 5.079, 19.85], [3.991, 8.523, 23.508], [9.242, 8.526, 23.514], [8.326, 5.003, 19.782], [6.578, 6.773, 22.411], [9.245, 5.026, 23.514], [2.697, 6.778, 23.879], [3.997, 1.523, 23.511], [0.381, 10.402, 16.444], [0.401, 3.28, 18.558], [6.58, 10.275, 22.41], [0.213, 8.528, 22.124], [7.511, 0.576, 18.069], [9.372, 3.244, 19.989], [1.738, 1.554, 18.491], [4.466, 0.894, 14.108], [9.245, 1.529, 23.515], [3.035, 8.554, 19.807], [0.215, 1.532, 22.124], [2.742, 5.023, 21.926], [1.327, 6.777, 22.407], [3.042, 1.058, 16.208], [6.919, 8.306, 18.322], [0.213, 5.028, 22.122], [1.692, 10.227, 20.282], [8.693, 0.816, 16.168], [2.28, 7.05, 14.106], [4.961, 9.121, 13.697], [4.985, 4.258, 11.509], [4.826, 1.555, 18.248], [2.535, 9.254, 14.523], [6.105, 2.722, 14.382], [1.73, 0.295, 15.198], [6.833, 6.799, 20.324], [6.882, 5.251, 18.348], [7.14, 5.111, 15.304], [8.761, 2.942, 15.192], [0.868, 1.662, 14.229], [6.852, 10.235, 20.269], [1.834, 5.148, 18.142], [4.931, 1.598, 15.734], [5.622, 6.831, 18.814], [2.693, 4.671, 16.319], [4.809, 2.215, 12.2], [0.847, 3.555, 16.488], [5.744, 0.004, 16.26], [2.091, 4.532, 14.511], [9.787, 5.088, 18.309]]}, "structure_after_r2SCAN": {"cell_angstrom": [10.5, 10.5, 29.0], "elements": "O O O O O Si Si Si Si O Si Si O O O O O O O O Si Si O O Si Si O O O O Si O O Si Si O O Si O O Si Si Si Si O Si O O O O O O Si Si O O O Si O O O O O Si O O O O O Si O O Hf O Hf Hf Hf Hf O O O O O O O O O O O Hf O O O O O O O O O O O O O O Hf Hf Hf O O O O O Hf Hf Hf O O O O O Hf Hf Hf Hf Hf Hf O Hf O Hf Hf O O O O O Hf Hf O O Hf O O O O Y Y Y O O O O Nb O O O O O O O Nb Nb Nb Y O O O O", "tags": "011010011110010011100101011000111100001111111011100001110000000000111001221111211121211221222121121212211212212121211212122122221122111121222112111111111111111111111111", "positions_angstrom": [[1.5, 6.109, 8.395], [0.201, 1.982, 11.181], [9.014, 9.213, 11.567], [9.453, 1.032, 5.068], [8.651, 10.309, 14.008], [4.208, 8.184, 6.073], [9.647, 2.476, 5.863], [8.106, 10.209, 12.501], [10.471, 8.663, 11.261], [4.086, 9.365, 10.517], [8.265, 4.514, 9.217], [3.072, 6.487, 8.261], [7.533, 4.379, 7.764], [5.923, 7.484, 14.606], [8.498, 3.562, 5.449], [2.8, 2.696, 7.387], [2.253, 1.389, 9.723], [8.485, 7.28, 13.981], [5.691, 7.112, 10.866], [9.347, 2.106, 7.426], [7.524, 4.675, 6.178], [7.052, 6.5, 14.089], [7.769, 8.031, 7.506], [9.964, 5.234, 13.054], [6.704, 9.218, 7.536], [0.036, 6.655, 8.712], [6.622, 9.669, 12.442], [3.265, 4.152, 5.303], [8.193, 6.123, 5.793], [9.105, 8.671, 5.266], [1.495, 0.98, 11.112], [8.606, 3.113, 9.965], [9.251, 0.593, 9.549], [9.95, 6.723, 13.693], [9.963, 10.041, 5.579], [0.976, 9.902, 5.06], [5.645, 8.907, 6.351], [2.952, 1.328, 8.252], [5.6, 1.046, 10.711], [2.483, 1.302, 12.372], [6.124, 5.592, 11.252], [4.223, 7.767, 10.844], [9.168, 1.78, 10.658], [7.318, 3.656, 14.84], [9.618, 5.384, 9.079], [2.338, 2.895, 5.83], [8.256, 1.237, 11.862], [3.408, 6.834, 9.804], [7.262, 5.284, 10.164], [3.351, 7.867, 7.426], [0.69, 3.065, 5.698], [9.98, 10.101, 7.201], [4.397, 5.188, 5.941], [5.106, 10.387, 9.732], [6.034, 9.27, 9.002], [0.424, 6.711, 14.994], [5.934, 4.643, 5.738], [2.359, 10.478, 5.675], [3.961, 5.355, 7.509], [3.424, 9.337, 5.253], [2.252, 0.192, 7.307], [2.692, 1.472, 5.08], [4.458, 0.77, 8.515], [8.807, 7.499, 6.4], [10.143, 7.243, 7.263], [4.354, 6.725, 5.326], [0.041, 7.75, 9.926], [6.836, 5.708, 12.705], [3.723, 7.688, 12.383], [9.003, 0.622, 7.983], [7.481, 0.161, 7.553], [1.04, 9.9, 11.205], [4.402, 5.16, 22.928], [5.552, 3.409, 23.352], [8.688, 8.745, 19.21], [6.072, 10.262, 17.822], [0.653, 7.005, 17.971], [0.858, 10.408, 17.971], [10.801, 3.419, 23.356], [9.876, 10.446, 19.456], [4.807, 5.473, 17.771], [10.113, 1.72, 17.601], [3.109, 3.417, 23.303], [1.981, 6.879, 19.602], [5.872, 5.16, 21.539], [6.866, 2.83, 16.201], [4.603, 6.97, 19.689], [5.871, 8.662, 21.536], [10.798, 10.418, 23.351], [5.9, 3.702, 17.859], [8.356, 10.416, 23.302], [8.398, 8.666, 21.345], [5.872, 1.664, 21.534], [10.061, 8.698, 17.651], [3.107, 10.414, 23.299], [3.281, 6.392, 15.573], [1.99, 3.556, 19.698], [3.151, 1.669, 21.344], [4.497, 3.489, 19.347], [3.149, 8.668, 21.339], [4.474, 3.702, 16.001], [5.549, 10.413, 23.349], [5.546, 6.911, 23.351], [7.219, 3.27, 19.417], [0.301, 3.75, 14.086], [1.737, 10.419, 21.826], [3.536, 1.652, 19.223], [8.4, 5.165, 21.347], [10.797, 6.915, 23.352], [0.334, 7.702, 12.602], [8.355, 6.919, 23.302], [9.763, 6.971, 19.465], [6.99, 3.413, 21.827], [8.64, 1.564, 19.134], [1.74, 3.419, 21.828], [2.056, 8.661, 17.716], [4.839, 8.455, 17.689], [8.401, 1.668, 21.346], [4.572, 10.384, 19.296], [8.359, 3.416, 23.304], [3.374, 5.216, 19.28], [4.399, 8.662, 22.925], [9.65, 8.666, 22.93], [8.708, 5.147, 19.214], [6.986, 6.912, 21.827], [9.653, 5.165, 22.931], [3.105, 6.918, 23.295], [4.405, 1.662, 22.927], [0.827, 10.6, 15.828], [0.744, 3.403, 18.047], [6.988, 10.414, 21.826], [0.621, 8.668, 21.54], [7.831, 0.734, 17.431], [9.738, 3.376, 19.449], [2.103, 1.691, 17.889], [4.704, 1.0, 13.7], [9.653, 1.668, 22.931], [3.394, 8.688, 19.214], [0.623, 1.671, 21.54], [3.15, 5.162, 21.342], [1.735, 6.916, 21.824], [3.084, 1.734, 15.428], [7.271, 8.46, 17.765], [0.621, 5.167, 21.538], [2.078, 10.369, 19.681], [9.209, 1.039, 15.554], [2.283, 7.306, 13.885], [5.09, 9.234, 13.726], [5.027, 4.425, 11.326], [5.064, 1.701, 17.626], [2.731, 9.44, 14.222], [6.17, 2.951, 13.903], [1.988, 0.66, 14.414], [7.236, 6.959, 19.754], [7.237, 5.37, 17.84], [7.233, 5.227, 15.122], [8.852, 3.158, 14.656], [0.475, 1.786, 13.922], [7.254, 10.392, 19.688], [2.172, 5.115, 17.616], [5.108, 1.79, 15.335], [5.978, 6.98, 18.282], [2.861, 4.664, 15.73], [4.749, 2.417, 11.982], [0.996, 3.717, 15.955], [5.7, 0.036, 15.782], [2.25, 4.541, 13.921], [10.132, 5.213, 17.756]]}, "run_times": ["melt and quench of 2 cells with the learned potential PET-MAD, 64 runs (168 atoms): 2,430 to 6,181 s each on 4 vCPUs (AMD EPYC, Intel Xeon).", "r²SCAN relaxation, 128 runs (168 atoms): 105 to 1,023 s each on 16 vCPUs (AMD EPYC, Intel Xeon).", "HSE06 single point, 4 runs (168 atoms): 433 to 1,474 s each on 16 vCPUs (AMD EPYC, Intel Xeon)."]}